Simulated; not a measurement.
{"material": "amorphous Ta₆₅Al₂₇Hf₈ oxide", "nominal_atomic_percent": {"Al": 8.46, "Hf": 2.51, "O": 68.65, "Ta": 20.38}, "how_its_cells_were_made": "The learned potential PET-MAD-S 1.6 cooled 6 melts of about 100 atoms (starting temperature 3900 to 4400 K) at 87 to 96 K/ps, with its pressure corrected to DFT's, to 45% of their starting temperature, and then to 300 K in a few ps. VASP, in r²SCAN+rVV10 without spin, then relaxed each glass's atoms and volume at 0 K. Springs kept the hot anions from pairing. So fast a quench leaves more disorder than a real glass has, and the composition may really crystallise or unmix.", "cell": "Number 1 of 6. One cell's values scatter about the glass's.", "atoms_in_the_cell": {"Al": 8, "Hf": 3, "O": 68, "Ta": 20}, "structure": {"method": "A learned potential's quench, last relaxed in r²SCAN+rVV10 by our DFT code.", "cubic_cell_side_angstrom": 11.085, "positions_angstrom": {"Al": [[7.86, 8.17, 5.79], [10.92, 7.84, 5.91], [10.08, 6.23, 3.93], [6.16, 10.75, 5.98], [8.49, 4.29, 2.26], [9.45, 10.74, 6.1], [9.8, 1.02, 9.08], [9.11, 6.73, 8.25]], "Hf": [[3.68, 5.45, 7.82], [2.71, 5.13, 10.84], [0.7, 7.34, 9.35]], "O": [[0.64, 8.76, 4.41], [6.63, 4.88, 4.58], [9.22, 10.54, 9.82], [2.57, 4.3, 4.33], [6.1, 1.49, 11.05], [2.43, 6.37, 9.19], [10.57, 9.45, 6.59], [8.64, 3.0, 5.93], [7.31, 10.02, 0.69], [9.68, 7.57, 9.77], [2.47, 0.77, 8.09], [10.29, 0.58, 7.4], [4.8, 10.31, 4.88], [4.26, 4.64, 9.62], [9.73, 3.91, 1.15], [5.54, 0.67, 7.32], [4.39, 3.73, 0.86], [2.28, 8.51, 2.46], [4.03, 8.1, 3.88], [9.33, 7.46, 5.13], [3.13, 2.05, 2.72], [4.59, 6.17, 6.16], [6.57, 7.57, 4.75], [10.48, 4.47, 4.16], [4.92, 7.1, 8.63], [1.88, 3.3, 10.03], [7.24, 7.96, 10.18], [6.34, 3.27, 6.69], [2.77, 10.94, 3.42], [4.05, 1.92, 9.51], [9.68, 0.69, 4.75], [5.53, 9.97, 9.64], [0.5, 6.38, 5.11], [6.39, 1.11, 4.83], [8.37, 2.96, 3.45], [8.26, 1.67, 8.41], [0.36, 1.98, 3.2], [9.63, 8.87, 1.3], [5.2, 2.9, 3.66], [0.54, 10.47, 2.09], [3.56, 6.67, 0.64], [4.6, 5.61, 2.95], [10.98, 6.88, 2.54], [6.73, 3.7, 9.39], [8.76, 5.03, 8.09], [1.31, 9.07, 8.5], [3.91, 3.53, 7.36], [5.72, 9.09, 6.88], [7.79, 7.71, 7.55], [0.76, 1.94, 0.59], [0.53, 0.51, 9.44], [7.86, 9.99, 5.92], [1.85, 5.1, 7.01], [4.35, 9.39, 0.83], [10.74, 7.02, 7.56], [0.35, 2.87, 5.86], [6.01, 7.63, 2.07], [2.08, 4.43, 1.62], [2.77, 0.53, 0.46], [2.97, 8.38, 6.09], [3.6, 1.57, 5.48], [10.15, 2.74, 9.66], [8.55, 5.9, 3.05], [0.52, 5.39, 10.53], [5.32, 0.29, 2.22], [1.78, 10.62, 5.91], [6.88, 4.74, 1.71], [0.93, 8.16, 0.1]], "Ta": [[2.12, 1.41, 10.05], [8.75, 9.04, 10.79], [4.11, 7.91, 1.87], [5.28, 3.09, 10.4], [6.53, 6.06, 3.02], [0.9, 10.6, 7.56], [3.57, 3.98, 2.71], [4.78, 7.9, 5.62], [10.11, 2.48, 4.53], [4.55, 0.92, 3.81], [6.86, 3.05, 4.84], [1.11, 4.59, 5.42], [7.87, 3.37, 7.83], [11.05, 3.61, 10.99], [6.12, 8.41, 8.73], [4.0, 1.69, 7.26], [5.68, 10.76, 0.39], [2.37, 9.35, 4.5], [0.42, 8.48, 1.83], [1.53, 0.94, 2.14]]}}, "density": {"method": "The volume that VASP's r²SCAN+rVV10 gave after the learned potential's quench.", "known_error": "It was 4% from the measured density (root mean square) in 45 oxide glasses and dense films.", "g_per_cm3": 6.65}, "thermal_conductivity": {"method": "Calculated by the harmonic theory of Allen and Feldman, in r²SCAN+rVV10 without spin, by our plane-wave PAW DFT code. That relaxed the cell's atoms again at its volume, to 0.003 eV/Å, and found its force constants by perturbation theory, at 500 eV and Γ. They were interpolated to 4×4×4 wavevectors, with the long-ranged forces of the Born charges. A mode's diffusivity sums its couplings to the others by the heat flux, and we gave that sum's delta function a Gaussian's standard deviation of 1.2 meV, which is four spacings of the lower half of the modes. The modes have Bose–Einstein statistics, and the structure is frozen at every temperature. Anharmonicity, the long free paths of sound waves, any electrons' heat and a film's interfaces are left out.", "known_error": "It usually reads low, and it failed its check on films. For about 55 bulk oxide glasses at room temperature, it gave a median 0.8 of the measured value, and 0.65 to 1.1 for eight in ten. About a quarter of those were measured as diffusivities, which we multiplied by our own heat capacities. For 19 oxide and nitride films the median was 0.8 too, but that range was 0.5 to 1.6, and it predicted the changes between one laboratory's films no better than assuming none. In–Zn and In–Ga–Zn oxides read 0.45 to 0.75, and no oxide of Hf or Zr could be checked. Other temperatures are nearly unchecked, and the cold values can be much lower still, as Si₃N₄'s was at 100 K.", "at_300_k_w_per_m_k": 0.654, "along_x_y_and_z_at_300_k_w_per_m_k": [0.628, 0.692, 0.643], "by_temperature_w_per_m_k": {"100 K": 0.329, "150 K": 0.448, "200 K": 0.536, "250 K": 0.603, "300 K": 0.654, "400 K": 0.723, "500 K": 0.765, "600 K": 0.791}}, "dielectric_response": {"method": "Perturbation theory in r²SCAN+rVV10 by our DFT code, on a shifted 2×2×2 mesh, with the ions' part from the harmonic modes at Γ. One soft mode can dominate that part in a cell.", "known_error": "These weren't themselves checked against measurements. In 356 oxide cells both constants were a median 2% above those of a method in VASP, whose static constant erred by about 25% against measured oxides. That one was 1.6 to 1.8 times too high for five of nine films with much La or Zr, and only 0.4 to 0.6 of the four highest measured constants, those of Nb₂O₅, SrTa₂O₆, LaLuO₃ and a bismuth borate.", "electronic_dielectric_constant": 3.78, "static_dielectric_constant": 14.0, "mean_born_charges_e": {"Al": 3.14, "Hf": 5.47, "O": -2.3, "Ta": 5.74}}, "run_times": ["r²SCAN+rVV10 relaxation, perturbation theory with a field and Allen–Feldman sums in our DFT code (99 atoms): 664 s on 16 vCPUs (AMD EPYC)."]}